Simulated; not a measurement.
{"formula": "CsHfON", "space_group": "Pca2_1", "property": "band gap", "method": {"name": "HSE06, without phonons or spin–orbit coupling, but for the values that name the coupling", "program": "dft", "known_error": "In our tests on crystals other than halides to which it gave 4 to 6 eV, HSE06 missed 14 measured band gaps by 0.4 eV on average, nearly always too narrow, and 28 edges of absorption by as much, either way."}, "notes": ["The change that spin–orbit coupling makes to the gap is from HSE06 made self-consistent with it."], "values": {"band_gap_eV": 4.34, "gap_type": "direct", "valence_top_at": "Γ", "conduction_bottom_at": "Γ", "least_direct_gap_eV": 4.34, "band_gap_with_spin_orbit_eV": 4.34, "least_direct_gap_with_spin_orbit_eV": 4.34}, "structure": {"cell": {"a": 6.442, "b": 9.034, "c": 5.927}, "sites": [["Cs", "4a", 0.0487, 0.1377, 0], ["Hf", "4a", 0.0909, 0.5874, 0.0189], ["O", "4a", 0.0378, 0.7941, 0.9944], ["N", "4a", 0.1368, 0.5347, 0.3558]], "relaxed_in": "r²SCAN", "starting_structure": "a calculated one from the Open Quantum Materials Database"}, "ground_state": {"method": "r²SCAN", "program": "dft", "energy_above_hull_meV_per_atom": 19, "band_gap_eV": 3.7, "band_gap_with_spin_orbit_eV": 3.6, "magnetic_order": "none"}, "run_times": {"this_property": ["HSE06 single point with band energies, 2 runs (16 atoms, 18 k-points): 14 s (bands at 1 k-point) and 16 s (bands at 5 k-points) on 16 vCPUs (AMD EPYC).", "HSE06+SOC single point with band energies (16 atoms, 18 k-points, bands at 1 k-point): 75 s on 32 vCPUs (Intel Xeon).", "Together these used 48 vCPU-minutes."]}}